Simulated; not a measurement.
{"formula": "NiCl2", "space_group": "R-3m", "property": "relaxed structure and ground state", "method": {"name": "LAK", "program": "VASP 6.6.1", "in_general": "The crystal is relaxed with density functional theory in VASP, a plane-wave PAW code, using LAK, a meta-GGA functional, with spin. DFT starts from a learned potential's guess (PET-MAD or PET-OMat) where that lies near the starting structure, and from the starting structure too where the guess goes far. A few collinear magnetic orders are tried wherever a moment survives, and the relaxation keeps the starting symmetry unless such an order lowers it. All this is at 0 K, for perfectly ordered crystals, without zero-point energy, spin–orbit coupling, a Hubbard U or long-range dispersion forces. VASP gives the energies, forces and stresses, and our own optimiser moves the atoms and the cell, with the stress corrected for the finite cutoff."}, "caution": "Some of these results are doubtful; see the notes after them.", "values": {"volume_Å3_per_atom": 20.89, "density_g_per_cm3": 3.43, "formation_energy_eV_per_atom": -1.307, "band_gap_eV": 2.75, "least_direct_gap_eV": 3.1, "magnetic_order": "ferromagnetic", "net_spin_moment_μB_per_formula_unit": 2.0, "largest_atomic_spin_moment_μB": 1.66}, "structure": {"cell": {"a": 3.535, "c": 17.377}, "sites": [["Ni", "3a", 0, 0, 0], ["Cl", "6c", 0, 0, 0.2568]], "relaxed_in": "LAK", "starting_structure": "a measured one from the Crystallography Open Database", "before_relaxation": {"space_group": "R-3m", "cell": {"a": 3.483, "c": 17.4}, "sites": [["Ni", "3a", 0, 0, 0], ["Cl", "6c", 0, 0, 0.2551]]}}, "measured": ["Measured at an unlisted temperature: a = 3.483 Å and c = 17.400 Å (Ferrari et al., Acta Crystallographica 16, 846, 1963; COD 2310380). The relaxed volume is 2.9% larger. In the measured cell, the relaxed fractional coordinates put every atom within 0.03 Å of its measured place."], "notes_on_the_results": {"notes": ["Relaxed NiCl₂: space group R-3m, 3 atoms in the primitive cell, 20.89 Å³ per atom, 3.43 g/cm³", "Neighbours: Ni has 6 Cl at 2.44 Å [NiCl₆ octahedron, angles 87 to 93°]. Cl has 3 Ni at 2.44 Å. The shortest Ni–Ni distance is 3.53 Å.", "The strongest bonds, judged by their lengths, form layers, and the shortest contact between those is Cl–Cl at 3.74 Å.", "Formation energy: −1.307 eV per atom, from ferromagnetic fcc Ni (space group Fm-3m) and Cl₂ molecules.", "Magnetism: undecided, since the lowest states are too close to rank with confidence. One has opposed spins and no net moment, and the results here are for another, which is ferromagnetic, with a net moment of 2.00 μB per formula unit (μ₀M = 0.372 T). The moments within atomic spheres, whose radii are about 0.4 of each atom's shortest bond and so grow with it, are Ni 1.66, Cl 0.16 μB.", "No state is clearly lower than this one, of those found from eight collinear starts. On the structure relaxed from parallel spins, rougher runs with fewer k-points give the states these energies in meV per Ni, by the share of Ni–Ni pairs that are opposed: none at 3.53 Å, none at 6.12 Å and all at 6.16 Å, −1.9; parallel, 0; 1/3 at 3.53 Å, 2/3 at 6.12 Å and 1/6 at 6.16 Å, +7.0; 2/3 at 3.53 Å, 1/3 at 6.12 Å and 1/3 at 6.16 Å, +14.8. With each relaxed and with the full k-points, the best other state lies 1.0 meV per Ni lower. That is within these runs' error, and here parallel spins are shown. The gap depends on the order: in LAK and on the same k-points, the other state, with opposed spins and no net moment, has a gap that is 0.12 eV wider. The list leaves out further states, from +16.7 up.", "Band gap (LAK): 2.75 eV, from the top of the valence bands at the zone-boundary point k = (0, 0, 1.5) in the majority spin to the bottom of the conduction bands at a point near k = (0.23, 0, 1.01) in the other. The least direct gap within one spin is 3.10 eV, at a point near k = (0.21, 0, 1.08). Here k is in the reciprocal axes of the conventional cell."]}, "run_times": {"this_calculation": ["VASP, LAK single point, 12 runs (light settings): from 26 s (3 atoms, 64 k-points) to 8.6 min (12 atoms, 64 k-points, spin-polarised) on 4 vCPUs (AMD EPYC), summing to 32 min.", "The learned potential PET-OMat, finite-difference Hessian to precondition DFT's relaxation, 3 runs: from 12 s (3 atoms) to 14 s (6 atoms) on 4 vCPUs (AMD EPYC), summing to 38 s.", "VASP, LAK relaxation (3 atoms, 81 k-points, spin-polarised, 6 steps): 6.9 min on 4 vCPUs (AMD EPYC).", "VASP, LAK relaxation, 2 runs (spin-polarised): 5.0 min (6 atoms, 169 k-points, 4 steps) and 6.3 min (3 atoms, 338 k-points, 3 steps) on 16 vCPUs.", "VASP, LAK single point with band energies (3 atoms, 338 k-points, bands at 134 k-points, spin-polarised): 6.5 min on 4 vCPUs (AMD EPYC).", "Together these used 6.1 vCPU-hours."]}}